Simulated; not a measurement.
{"formula": "Zn2TeSe", "space_group": "P3m1", "property": "pair of antisites", "of": {"defect": "Te and Zn on each other's sites", "charge": 0}, "method": {"name": "r²SCAN+rVV10 supercell, relaxed in a fixed cell", "program": "dft", "known_error": "It wasn't checked against measurement; in our tests larger cells changed it by up to 0.52 eV, and may change it by more where the two atoms aren't neighbours or leave their sites."}, "notes": ["Two nearby atoms of unlike elements, from among Te and Zn, were exchanged in a supercell of 72 atoms that repeats every 12.4 Å, and all atoms were relaxed in the fixed cell.", "Only the neutral defect was calculated, though in a crystal with a gap a charged one may cost less.", "An element's sites are numbered in the order in which the structure lists them.", "The values leave out spin–orbit coupling.", "The remaining notes are on the crystal's structure and ground state.", "Without spin–orbit coupling, a narrow gap in r²SCAN+rVV10 of a compound of Sb, Te, Hg or Tl can be too wide as well as too narrow.", "With spin–orbit coupling a gap in r²SCAN+rVV10 is usually too narrow, so it needn't be nearer the real one than the gap without."], "caution": "The crystal's structure or ground state is in some doubt; see the notes after the results.", "structure": {"cell": {"a": 4.139, "c": 6.809}, "sites": [["Zn", "1a", 0, 0, 0], ["Zn", "1b", "1/3", "2/3", 0.4679], ["Te", "1a", 0, 0, 0.613], ["Se", "1b", "1/3", "2/3", 0.1092]], "relaxed_in": "r²SCAN+rVV10", "starting_structure": "a calculated one from the Alexandria database"}, "values": {"energy_to_exchange_two_nearby_atoms_eV": 4.55}, "ground_state": {"method": "r²SCAN+rVV10", "program": "dft", "energy_above_hull_meV_per_atom": 36, "magnetic_order": "none"}, "notes_on_the_results": {"notes": ["The cheapest pair is Te–Zn1 (2.63 Å), whose exchange takes 4.55 eV.", "The mean distance to the atoms that were nearest to each site goes from 2.60 to 2.65 Å with Zn on Te's site (1 Te and 3 Zn, which end at 2.57 to 2.73 Å) and from 2.54 to 2.90 Å with Te on Zn1's site (1 Zn and 3 Se, which end at 2.57 to 3.57 Å). Those atoms are each site's nearest before the swap, and needn't be so afterwards. The distances that shorten by 0.4 Å or more, to under 3.6 Å, are 2 Te–Zn from 4.14 to 3.34 Å and 2 Se–Se from 4.14 to 3.56 Å. In all, 1 Te and 2 Se move by 0.6 to 1.1 Å.", "The crystal's gap in r²SCAN+rVV10 is 1.00 eV, and the swap leaves no level deep in it, and no free electrons or holes. Its filled levels lie up to about 0.1 eV above the valence band.", "A learned potential (PET-OMat) gave DFT its first guesses. It also pushed the atoms around this pair to look for other minima, and the lowest that it reached in that way led DFT to the form that counts. Also relaxed: Te–Zn2 (2.59 Å), 0.65 eV higher; Te–Zn1 (2.63 Å) from its first guess, 0.69 eV higher.", "The remaining notes are on the crystal's structure and ground state.", "Another structure of this formula, one from Alexandria in space group I-42d, lies 22 meV per atom below the crystal."]}, "run_times": {"this_property": ["The learned potential PET-OMat, relaxations of a supercell with an antisite pair (72 atoms, 2 defect positions): 48 s on 16 vCPUs (Intel Xeon).", "r²SCAN+rVV10 relaxation in a fixed cell, 4 runs (72 atoms, 9 k-points): from 55 s (7 steps) to 3.5 min (6 steps) on 16 vCPUs (Intel Xeon), summing to 8.9 min.", "r²SCAN+rVV10 single point, 7 runs (72 atoms): from 50 s to 3.6 min (both of those: 9 k-points, spin-polarised) on 16 vCPUs (Intel Xeon), summing to 11 min.", "r²SCAN+rVV10 single point, 2 runs (4 atoms): 7 s (486 k-points) and 8 s (162 k-points) on 4 vCPUs (Intel Xeon).", "Together these used 5.6 vCPU-hours.", "Its runs, timed or not, include those on the perfect crystal."]}}